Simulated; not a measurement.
{"defect": "Al in place of Hf", "place": "5.2 Å from the electrode's outer plane at interface 1, in the amorphous HfO₂", "stack": "amorphous HfO₂ between TiN(001) electrodes", "series": ["Al in place of the oxide's cation, in a stack of amorphous HfO₂ between TiN(001) electrodes, by its depth"], "model": "The clean cell has 289 atoms and an area of 116 Å², with sides of 10.8 and 10.8 Å. It repeats the electrode and the oxide with no vacuum, so it's a shorted capacitor with two interfaces, whose outer planes of metal are 18.8 Å apart. The electrode is 5 atomic planes of rock-salt TiN(001). It has r²SCAN's lattice. The oxide has its exact formula, with no further oxygen for the electrode. So thin a glass lies partly in layers along the electrodes. The learned potential PET-MAD melted the oxide and cooled it over 19 ps to its bulk's density, with springs that kept the electrode whole and the layers from mixing. r²SCAN took the lowest of 3 such stacks, tried 14 local disturbances on it (none of the last round lowered it by over 0.06 eV), and relaxed its atoms and period. It is one model, and a real interface has many structures. A barrier comes from a straight line through the oxide's inner potentials, extended towards the metal, though in a glass they can bend. ", "method": "Plane-wave PAW DFT, with waves that fade out about a cutoff of 510 eV and end at 561, a shifted 2×2×1 k-mesh and 0.2 eV of Gaussian smearing, extrapolated to none. The meta-GGA r²SCAN and the screened hybrid HSE06 each relaxed all the atoms, and the meta-GGA LAK is a single point on r²SCAN's structures. Each functional's last run had a search for lower electronic states, and a free spin unless a note says otherwise. A hybrid gives the oxide the widest gap of these, and is the least suited to the metal. The learned potential PET-MAD relaxed 12 starts at this site. r²SCAN relaxed 3 of the resulting forms, and then the lowest with its ions moved as for a higher and a lower charge. HSE06 began from r²SCAN's lowest, from any near rival of another charge, and with those moves if a level lay near the Fermi level. Before r²SCAN's lowest form was chosen, another learned potential relaxed 64 distortions of the best so far, which gave no new form to try. The lattice is the clean stack's. Every formation energy includes r²SCAN's step to a 4×4×1 mesh, which is −0.02 eV. The oxide's band edges are its bulk's in the same functional, lined up by the potential at its inner atoms. A glass's lie in the tails of its bands. The cell is neutral, so any charge on the defect comes from the electrodes, whose Fermi level sets it. Every value is for this cell's 8.6 × 10¹³ defects per cm², with no correction to a lone defect. Inside the oxide that density favours smaller charges, lowers a positive defect's levels and raises a negative one's. No value has vibrations or temperature.", "known_errors": "Against 10 measured barriers for electrons, in stacks with stoichiometric interfaces, HSE06 was 1.34 eV off on average (42% of their size), mostly too low. That failed our check, as it did no better between like cases than predicting no change. Against 8 measured barriers for electrons, in stacks with oxidised interfaces, HSE06 was 0.80 eV off on average (25% of their size), mostly too low. That failed our check, as it did no better between like cases than predicting no change. A defect's shift of the barrier had the measured sign in 9 of 9 cases in HSE06, as a median over sites, though 7 of those medians were under 0.1 eV. No formation energy or size of a shift was checked. Where this model's barriers differ from a real gate's, a defect inside the oxide can take another charge there, and its energy differs by about its charge times that. In r²SCAN, doubling the cell's area (at one k-point) lowered the formation energies of charged defects inside the oxide by 0.07 to 0.21 eV in HfO₂ (four cases, averaging 3.5% of their mean size) and by 0.4 to 0.5 eV in SiO₂ (three, 23%). It moved two in amorphous Al₂O₃ by −0.1 and +0.7 eV, the second of which had rebuilt the small cell's glass, and two at an interface by up to 0.06 eV. A harder search, from other random starts, agreed within 0.02 eV in 22 of 23 sampled cases, and lowered one O vacancy in a glass by 1.4 eV (23%). Both used only PET-MAD. Further starts from another learned potential lowered 5 of 50 cases by over 0.1 eV, by a median of 0.4 eV (19%) and up to 4.8, and the method says whether this case had those. No search annealed, so a lower form can still be missed, above all in a glass.", "conventions": "A formation energy exchanges atoms with fcc Al and hcp Hf. A solid element has its r²SCAN structure and no spin, and a hybrid's energy for a metal is a doubtful zero. Edges and peaks count from the Fermi level, and the near atoms' places from the defect, with z rising through the oxide from interface 1 to 2. The barrier runs from the Fermi level to the oxide's conduction edge, and HSE06's is for its own relaxed stack. The bands' shift fades towards a far electrode because the two are shorted. A peak is one in the density of Kohn–Sham states on the oxide's atoms near the defect, between −5 and +2.8 eV, and isn't a charge transition level. An orbital of both spins that lay wholly on those atoms would count as two states. The defect's charge state counts from the clean site, and is inferred from the count of electrons, the spin and the electrode's gain of Bader electrons, where those agree. Other charge states are given if they were found within 0.7 eV in r²SCAN, or 0.35 in HSE06. The electrode's gain is a tenth to four fifths of the charge, since the oxide's polarisation offsets part of it, and its outer layer can take part.", "the_site_in_the_clean_stack_in_r²SCAN": [{"atom": "Hf162", "bonds_angstrom": ["O 2.02", "O 2.03", "O 2.05", "O 2.05", "O 2.07", "O 2.21"], "bader_charge": 2.69}], "formation_energy_eV": {"HSE06": 0.43, "LAK": 0.26, "r²SCAN": 0.45}, "inferred_charge_state": {"HSE06": "−1", "LAK": "−1", "r²SCAN": "−1"}, "electron_barrier_of_the_clean_interface_eV": {"HSE06": 1.36, "LAK": 1.04, "r²SCAN": 1.04}, "agreement_of_the_functionals": {"formation_energy": "the same sign in all, with a spread of 0.19 eV, or 50% of its mean size"}, "relaxed_structure": {"HSE06": {"bonds_angstrom": {"Al290": {"O212": 1.83, "O141": 1.83, "O215": 1.84, "O254": 1.87, "O237": 1.9}}, "new_bonds_between_host_atoms_angstrom": {"Hf192–O276": 2.49, "Hf199–O282": 2.46}, "largest_move_of_a_host_atom_angstrom": {"within 5 Å": 0.35, "beyond": 0.18}, "near_atoms_angstrom": {"Al290": [0.0, 0.0, 0.0], "O212": [-1.32, 0.62, -1.1], "O141": [-1.34, -0.77], "O215": [0.35, 1.25, 1.31], "O254": [1.25, 0.99], "O237": [0.56, -1.6, -0.85], "O253": [1.37, -1.6, 1.83], "Hf222": [-2.94, -0.46, -0.31], "Hf161": [-0.23, 1.94, -2.37], "Hf219": [1.91, 2.58, 0.19], "O133": [0.59, 0.19, -3.17], "O255": [-0.02, 3.16, -0.67], "Hf171": [-0.62, -1.62, 2.75], "Hf221": [0.84, -3.25, 0.38], "Hf176": [0.66, -1.94, -2.87], "Hf151": [2.69, 0.54, -2.43], "O208": [-2.6, 2.39, 1.06]}}, "r²SCAN": {"bonds_angstrom": {"Al290": {"O212": 1.83, "O141": 1.84, "O215": 1.84, "O254": 1.87, "O237": 1.89}}, "new_bonds_between_host_atoms_angstrom": {"Hf192–O276": 2.51}, "largest_move_of_a_host_atom_angstrom": {"within 5 Å": 0.32, "beyond": 0.17}}}, "electrons": {"HSE06": {"oxide_edges_nearest_the_defect_in_the_clean_stack_eV": {"valence": -4.25}, "those_edges_as_the_layer_of_defects_shifts_them_eV": {"valence": -4.08, "conduction": 1.48}, "peaks_that_it_adds_in_that_gap": "none found", "bader_electrons_gained_by_the_electrode": -0.46, "bader_charges": {"Al290": 2.58, "O212": -1.47, "O141": -1.47, "O215": -1.49, "O254": -1.45, "O237": -1.48}, "their_changes_from_the_clean_stack": {"O212": -0.11, "O141": -0.12, "O215": -0.1, "O254": -0.08, "O237": -0.09}, "spin_on_the_near_atoms_muB": 0.0, "shift_of_the_oxide's_bands_eV_by_distance_from_that_interface": {"5 Å": 0.16, "8 Å": 0.2, "10 Å": 0.21, "12 Å": 0.18, "15 Å": 0.13}}, "LAK": {"oxide_edges_nearest_the_defect_in_the_clean_stack_eV": {"valence": -3.61}, "those_edges_as_the_layer_of_defects_shifts_them_eV": {"valence": -3.44, "conduction": 1.14}, "peaks_that_it_adds_in_that_gap": "none found", "bader_electrons_gained_by_the_electrode": -0.47, "bader_charges": {"Al290": 2.6, "O212": -1.47, "O141": -1.47, "O215": -1.49, "O254": -1.45, "O237": -1.48}, "their_changes_from_the_clean_stack": {"O212": -0.11, "O141": -0.11, "O215": -0.1, "O254": -0.08, "O237": -0.09}, "spin_on_the_near_atoms_muB": 0.0, "shift_of_the_oxide's_bands_eV_by_distance_from_that_interface": {"5 Å": 0.17, "8 Å": 0.18, "10 Å": 0.2, "12 Å": 0.17, "15 Å": 0.11}}, "r²SCAN": {"oxide_edges_nearest_the_defect_in_the_clean_stack_eV": {"valence": -3.46}, "those_edges_as_the_layer_of_defects_shifts_them_eV": {"valence": -3.3, "conduction": 1.15}, "peaks_that_it_adds_in_that_gap": "none found", "bader_electrons_gained_by_the_electrode": -0.44, "bader_charges": {"Al290": 2.59, "O212": -1.45, "O141": -1.45, "O215": -1.47, "O254": -1.43, "O237": -1.47}, "their_changes_from_the_clean_stack": {"O212": -0.12, "O141": -0.12, "O215": -0.1, "O254": -0.08, "O237": -0.09}, "spin_on_the_near_atoms_muB": 0.0, "shift_of_the_oxide's_bands_eV_by_distance_from_that_interface": {"5 Å": 0.16, "8 Å": 0.18, "10 Å": 0.2, "12 Å": 0.17, "15 Å": 0.11}}}, "run_times": ["search of the defect's forms with the learned potential PET-MAD (289 atoms): 213 s on 16 vCPUs (AMD EPYC).", "relaxation with r²SCAN (289 atoms): 139 s on 16 vCPUs (AMD EPYC).", "single point with r²SCAN, 4 runs (289 atoms): 343 to 6,401 s each on 32 vCPUs (AMD EPYC, AMD EPYC 9755, Intel Xeon).", "relaxation with r²SCAN, 5 runs (289 atoms): 434 to 976 s each on 32 vCPUs (AMD EPYC, AMD EPYC 9755, Intel Xeon).", "relaxations with a learned potential, and not DFT (289 atoms): 12 s on one shared H100.", "single point with HSE06 (289 atoms): 304 s on one H200.", "relaxation with HSE06 (289 atoms): 69 s on one H200.", "single point with HSE06, 2 runs (289 atoms): 296 to 312 s each on one H100.", "relaxation with HSE06 (289 atoms): 1,377 s on 60 vCPUs (AMD EPYC).", "run in the DFT code that needed a larger machine (289 atoms): 3,807 s on 60 vCPUs (AMD EPYC).", "single point with LAK, 2 runs (289 atoms): 721 to 1,797 s each on 32 vCPUs (AMD EPYC, AMD EPYC 9755)."]}